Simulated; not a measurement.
{"formula": "WTe2", "space_group": "P6_3/mmc", "property": "infrared spectrum", "method": {"name": "r²SCAN+rVV10, from the harmonic vibrations at Γ and the Born charges, with the response to a field in r²SCAN", "program": "dft", "known_error": "In our tests of r²SCAN on 200 measured infrared and Raman lines of 41 crystals, half of the frequencies were within 1.6% and nine in ten within 7%, soft ones worst, but no intensity was compared with a measurement."}, "notes": ["The lines are at their harmonic, transverse frequencies. Stability away from Γ wasn't calculated. Intensities are areas, averaged over directions and for a mole of the formula as it's written. A relative one has the largest as 100, and is null where symmetry forbids the line. Brackets give the direction of the field that is absorbed. Only the main shares of the kinetic energy are given. A line with no motion named may still stretch bonds.", "The values leave out spin–orbit coupling.", "The remaining notes are on the crystal's structure and ground state.", "A real form can lie above another if it is made at high pressure or temperature. DFT can also misrank two forms, as r²SCAN puts rutile above anatase, and hcp Co above bcc.", "Without spin–orbit coupling, a narrow gap in r²SCAN+rVV10 of a compound of Sb, Te, Hg or Tl can be too wide as well as too narrow.", "With spin–orbit coupling a gap in r²SCAN+rVV10 is usually too narrow, so it needn't be nearer the real one than the gap without."], "caution": "The crystal's structure or ground state is in some doubt; see the notes after the results.", "values": {"infrared_active_lines": 2, "strongest_line_cm-1": 200, "its_intensity_km_per_mol": 117, "total_intensity_km_per_mol": 129, "highest_polar_longitudinal_frequency_cm-1": 246, "lines": [{"frequency_cm-1": 22, "symmetry": "E2g", "relative_intensity": null, "raman_active": true, "kinetic_energy": "Te 58%, W 42%"}, {"frequency_cm-1": 32, "symmetry": "B1g", "relative_intensity": null, "raman_active": false, "kinetic_energy": "Te 57%, W 43%"}, {"frequency_cm-1": 123, "symmetry": "E2u", "relative_intensity": null, "raman_active": false, "kinetic_energy": "Te 100%"}, {"frequency_cm-1": 125, "symmetry": "E1g", "relative_intensity": null, "raman_active": true, "kinetic_energy": "Te 100%"}, {"frequency_cm-1": 180, "symmetry": "B2u", "relative_intensity": null, "raman_active": false, "kinetic_energy": "Te 100%"}, {"frequency_cm-1": 184, "symmetry": "A1g", "relative_intensity": null, "raman_active": true, "kinetic_energy": "Te 100%"}, {"frequency_cm-1": 199, "symmetry": "E2g", "relative_intensity": null, "raman_active": true, "kinetic_energy": "W 58%, Te 42%", "motion": "stretches W–Te"}, {"frequency_cm-1": 200, "symmetry": "E1u (⊥ c)", "relative_intensity": 100, "raman_active": false, "kinetic_energy": "W 58%, Te 42%", "motion": "stretches W–Te"}, {"frequency_cm-1": 244, "symmetry": "A2u (∥ c)", "relative_intensity": 11, "raman_active": false, "kinetic_energy": "W 58%, Te 42%", "motion": "stretches W–Te"}, {"frequency_cm-1": 247, "symmetry": "B1g", "relative_intensity": null, "raman_active": false, "kinetic_energy": "W 57%, Te 43%", "motion": "stretches W–Te"}]}, "structure": {"cell": {"a": 3.539, "c": 14.211}, "sites": [["W", "2c", "1/3", "2/3", 0.25], ["Te", "4f", "1/3", "2/3", 0.6234]], "relaxed_in": "r²SCAN+rVV10", "starting_structure": "a calculated one from the Materials Project"}, "ground_state": {"method": "r²SCAN+rVV10", "program": "dft", "energy_above_hull_meV_per_atom": 30, "magnetic_order": "none"}, "notes_on_the_results": {"notes": ["By symmetry, the optical modes are A1g + E1g + 2E2g, seen in Raman spectra alone; A2u + E1u, seen in infrared spectra alone; and 2B1g + B2u + E2u, seen in neither.", "The Born charges, as means over directions and each element's atoms, are −2.08 for W and 1.04 for Te.", "The remaining notes are on the crystal's structure and ground state.", "The crystal lies 30 meV per atom above another structure of this formula, one from the Materials Project in space group Pmn2_1."]}, "run_times": {"this_property": ["r²SCAN+rVV10 finite-difference Γ-point phonons with their ground state (6 atoms, 243 k-points): 52 s on 16 vCPUs (Intel Xeon).", "r²SCAN DFPT permittivity and Born charges with their ground state (6 atoms, 243 k-points, 400-point k-mesh for the field's response in a reduced basis): 59 s on 16 vCPUs (AMD EPYC).", "Together these used 30 vCPU-minutes."]}}